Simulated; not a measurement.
{"formula": "GdCuSb2", "space_group": "P4/nmm", "property": "Mössbauer parameters", "of": {"nucleus": "155Gd"}, "method": {"name": "r²SCAN", "program": "dft", "known_error": "In our tests its isomer shifts missed 17 measured ones by 0.02 mm/s on average, of a range of 0.7."}, "notes": ["The parameters are for atoms at rest. Velocities are for the γ ray of 86.5 keV. The coupling is eQVzz, for the ground level's tabulated quadrupole moment Q of +1270 mb (Stone, IAEA, INDC(NDS)-0833, 2021).", "The isomer shift is against a source in SmPd₃, from the density at the nucleus by a straight line that is fitted to the measured shifts of 17 sites. Thirteen of those sites are in closely related silicides, and none is in an oxide. In our tests on three metals, Vzz was 0.4 to 1.6 times the measured one.", "Spin–orbit coupling is left out, which can move the gradients at and beside Gd and Sb. In our tests it moved some heavy elements' by next to nothing, and Bi's in Bi₂Se₃ by over half.", "The gradients are those of the magnetic state, whose order, uneven filling of the orbitals or slight distortion can give a site a gradient or an asymmetry that the structure's symmetry forbids.", "The remaining notes are on the crystal's structure and ground state.", "r²SCAN can choose the wrong magnetic order in a metal."], "caution": "Some of these results are doubtful; see the notes after them.", "structure": {"origin_choice": 2, "cell": {"a": 4.284, "c": 10.089}, "sites": [["Gd", "2c", 0.25, 0.25, 0.2522], ["Cu", "2a", 0.75, 0.25, 0], ["Sb", "2b", 0.75, 0.25, 0.5], ["Sb", "2c", 0.25, 0.25, 0.845]], "relaxed_in": "r²SCAN", "starting_structure": "a calculated one from the Materials Project"}, "values": {"sites": {"Gd": {"isomer_shift_mm_per_s": 0.67, "quadrupole_coupling_mm_per_s": 0.57, "Vzz_1e21_V_per_m2": 1.29, "asymmetry": 0.04, "Vzz_axis": "along c"}}}, "ground_state": {"method": "r²SCAN", "program": "dft", "energy_above_hull_meV_per_atom": 0, "magnetic_order": "antiferromagnetic", "kind_of_order_is_decided_in_this_method": false}, "notes_on_the_results": {"notes": ["At Gd, a coarser mesh of k-points changes the quadrupole coupling by 0.04 mm/s.", "No hyperfine field is given, since in our tests at Eu and Gd its contact part was 3 to 8 times the whole measured field.", "The remaining notes are on the crystal's structure and ground state.", "The magnetic order is undecided, since the lowest states are too close to rank with confidence."]}, "run_times": {"this_property": ["r²SCAN single point with electric field gradients, 2 runs (16 atoms, spin-polarised): 55 s (240 k-points) and 74 s (512 k-points) on 16 vCPUs (AMD EPYC)."]}}